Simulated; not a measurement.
{"formula": "V2O3", "space_group": "R-3c", "property": "the elastic constants, and the bulk, shear and Young's moduli", "method": {"name": "small strains, starting from the crystal as relaxed in optB88-vdW", "program": "VASP 6.6.1", "run_in": "optB88-vdW", "as_run": ["VASP strained the relaxed crystal, in optB88-vdW."], "in_general": "The cell is strained slightly along each independent direction, its atoms are relaxed, and the elastic constants are read from the stresses, in the ground state's own method and magnetic order. The moduli are Hill's means for a dense polycrystal at 0 K. They say how a perfect crystal gives at first, and nothing of when it yields or breaks. Our DFT code, VASP or ABINIT gives the forces and stresses, and our own scripts fit the constants to them. Outside our DFT code they also relax the atoms, and they correct VASP's stress for its cutoff.", "caveats": ["The ground state's runs didn't search the filling of the open d or f shell, so a state of lower energy, perhaps with a gap, may have been missed."]}, "notes": ["VASP strained the relaxed crystal, in optB88-vdW."], "values": {"bulk_modulus_in_GPa": 213, "shear_modulus_in_GPa": 98, "Young's_modulus_in_GPa": 254}, "structure": {"cell": {"a": 4.885, "c": 14.237}, "sites": [["V", "12c", 0, 0, 0.1571], ["O", "18e", 0.3207, 0, 0.25]], "relaxed_in": "optB88-vdW", "starting_structure": "a measured one from the Crystallography Open Database"}, "notes_on_the_results": {"notes": ["Elastic constants in GPa (atoms relaxed under strains of about 2%, x along a and y in the plane of a and b, averaged over magnetic domains): C₁₁ = 306, C₁₂ = 135, C₁₃ = 176, C₃₃ = 349, C₄₄ = 133, C₁₄ = −17.7.", "A polycrystal, by Hill's mean: bulk modulus 213 GPa, shear modulus 97.8 GPa, Young's modulus 254 GPa, Poisson's ratio 0.30."]}, "run_times": {"this_calculation": ["The learned potential PET-OMat, finite-difference Hessian to precondition DFT's relaxation, 9 runs (20 atoms): 12 to 15 s each on 4 vCPUs (AMD EPYC), summing to 2.0 min.", "VASP, optB88-vdW relaxation in a fixed cell for the elastic constants, 9 runs (20 atoms, 770 k-points, spin-polarised): from 49 min (3 steps) to 6.4 h (6 steps) on 32 vCPUs, summing to 26 h.", "Together these used 831 vCPU-hours."]}}